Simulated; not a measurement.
{"formula": "Ti2Nb2Mo3", "space_group": "C2/m", "property": "relaxed structure and formation energy", "method": {"name": "r²SCAN", "program": "dft", "known_error": "On alloys and other crystals with few anions or none in our tests, it missed measured formation enthalpies by 0.05 eV per atom and volumes by 1.5% on average. Its competing phases and elements may have used any of our builds. Put on one zero, their energies agreed within 0.13 meV per atom in nine of ten, but about one magnetic run in fifty ended in another state."}, "notes": ["A learned potential took the relaxation's first steps, and DFT finished it. No distortion of lower symmetry was looked for, except any that an order of spins or orbitals brings, so the crystal may be unstable against one.", "The hull is built from a list of measured and predicted phases of these elements, in the same method. Most of those were relaxed by a learned potential and then loosely by DFT, which in a few left the potential's cell as it was.", "In our tests the cohesive energies of 22 transition metals missed by 0.4 eV per atom on average, and a compound carries its elements' errors in proportion.", "The states at the Fermi level are averaged over about 0.1 eV.", "A label such as Mo1 counts that element's sites, in the structure's order.", "The formation energy is relative to ω-Ti (lower in r²SCAN than its usual form), bcc Nb and bcc Mo.", "Our list of phases has no other structure of this formula, so none was compared."], "values": {"formation_energy_eV_per_atom": -0.11, "energy_above_hull_meV_per_atom": 4, "cohesive_energy_eV_per_atom": 5.7, "band_gap_eV": 0.0, "states_at_fermi_level_per_eV_per_atom": 0.96, "unenhanced_sommerfeld_coefficient_mJ_per_K2_per_mol_of_atoms": 2.27, "density_g_per_cm3": 8.21, "volume_Å3_per_atom": 16.44, "magnetic_order": "none", "dimensions_of_bonding": 3, "is_polar": false, "nearest_neighbours_Å": {"Nb–Mo": 2.69, "Ti–Mo": 2.72}, "neighbours": {"Ti": "7 Mo at 2.72 to 3.17 Å, 5 Nb at 2.89 to 3.16 Å and 2 Ti at 2.91 and 3.18 Å", "Nb": "7 Mo (4 at 2.69 to 2.77 and 3 at 3.27 to 3.28 Å), 2 Nb at 2.82 Å and 5 Ti at 2.89 to 3.16 Å", "Mo1": "4 Ti at 2.72 Å, 4 Mo (2 at 2.75 and 2 at 3.23 Å) and 6 Nb (2 at 2.77 and 4 at 3.28 Å)", "Mo2": "4 Nb (2 at 2.69, 1 at 2.77 and 1 at 3.27 Å), 5 Mo (2 at 2.70 to 2.75 and 3 at 3.23 to 3.32 Å) and 5 Ti (2 at 2.76, 1 at 2.85 and 2 at 3.17 Å)"}, "lowest_mixture_of_other_formulas": [{"formula": "Ti2NbMo2", "space_group": "R-3m", "share_of_atoms": 0.663, "formation_energy_eV_per_atom": -0.107, "structure_is_from": "OQMD"}, {"formula": "Nb5Mo4", "space_group": "P-3m1", "share_of_atoms": 0.276, "formation_energy_eV_per_atom": -0.125, "structure_is_by_analogy": true}, {"formula": "TiMo2", "space_group": "I4/mmm", "share_of_atoms": 0.061, "formation_energy_eV_per_atom": -0.147, "structure_is_from": "OQMD"}], "energy_above_that_mixture_meV_per_atom": 4}, "structure": {"cell": {"a": 9.791, "b": 4.422, "c": 5.353, "beta": 96.62}, "sites": [["Ti", "4i", 0.4257, 0, 0.7199], ["Nb", "4i", 0.279, 0, 0.1617], ["Mo", "2a", 0, 0, 0], ["Mo", "4i", 0.1361, 0, 0.5794]], "relaxed_in": "r²SCAN", "before_relaxation": {"source": "a calculated one from the Alexandria database", "space_group": "C2/m", "cell": {"a": 9.763, "b": 4.471, "c": 5.361, "beta": 96.68}, "sites": [["Ti", "4i", 0.4258, 0, 0.72], ["Nb", "4i", 0.2796, 0, 0.1604], ["Mo", "2a", 0, 0, 0], ["Mo", "4i", 0.1364, 0, 0.5779]]}}, "notes_on_the_results": {"notes": ["The relaxed crystal is itself among the listed phases, one from Alexandria.", "No lower state came from starting with parallel or opposed spins."]}, "run_times": {"relaxation_and_ground_state": ["The learned potential PET-MAD, first guess at the structure, which DFT may not use (7 atoms): 9 s on 4 vCPUs (AMD EPYC).", "r²SCAN single point, 17 runs (7 atoms): from 11 s (300 k-points, light settings) to 31 s (300 k-points, spin-polarised, light settings) on 4 vCPUs (AMD EPYC), summing to 6.0 min.", "r²SCAN single point, 5 runs: from 10 s (7 atoms, 864 k-points) to 23 s (14 atoms, 192 k-points, spin-polarised, light settings) on 16 vCPUs (AMD EPYC), summing to 84 s.", "r²SCAN relaxation (7 atoms, 360 k-points, 7 steps): 12 s on 16 vCPUs (AMD EPYC).", "r²SCAN single point with band energies (7 atoms, 384 k-points, bands at 501 k-points): 12 s on 16 vCPUs (AMD EPYC).", "Together these used 53 vCPU-minutes."]}}